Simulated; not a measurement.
{"formula": "MgPtZn2", "space_group": "Fm-3m", "property": "orbital make-up of the electronic states", "method": {"name": "r²SCAN, with Löwdin's projections of the states", "program": "our DFT code", "known_error": "In our tests on 61 crystals, our DFT code and VASP agreed within 0.05 eV on a centre and 1 point on a share nine times in ten, but another choice of orbitals often changes a share by 10 to 60% of itself, and typically moves a centre by 0.1 eV, or by 0.3 for an early metal's d and 0.7 for a metal's p."}, "notes": ["Our DFT code projects the states on free atoms' orbitals, made orthogonal by Löwdin's method, and our own script averages over energy, so counts and shares are approximate.", "A shell's centre is the mean energy of the middle 80% of its filled states, over all its element's atoms, and its marks are the means around their 10% and 90% points. Its count includes its share of the bonds, so a formally empty shell has one too.", "In our tests against measurement (in arXiv:1505.05245 and arXiv:2007.11150), r²SCAN put the d states of Zn and Cd 1.6 to 3.2 eV too high.", "Energies are from the Fermi level, and states are counted down to −12 eV, or −17 for Zn 3d. A shell may have gaps between its marks, so its centre is a mean and needn't be a level. Weight in a distant band can pull a mark far out, and the centre too.", "Densities of states are of both spins, and are converged to about 5%, except beside narrow peaks and in dips. Those at the Fermi level are averaged over about 0.1 eV, so beside a steep edge they take in its tail.", "These states are calculated without spin–orbit coupling, which would split Pt 5d."], "caution": "Some of these results are doubtful; see the notes after them.", "structure": {"cell": {"a": 6.185}, "sites": [["Mg", "4a", 0, 0, 0], ["Pt", "4b", 0.5, 0.5, 0.5], ["Zn", "8c", 0.25, 0.25, 0.25]], "relaxed_in": "r²SCAN", "starting_structure": "a calculated one from the Materials Project"}, "values": {"filled_shells": {"Pt 5d": {"electrons_per_atom": 9.4, "centre_eV": -3.63, "lower_mark_eV": -5.7, "upper_mark_eV": -2.2}, "Zn 3d": {"electrons_per_atom": 10.0, "centre_eV": -7.77, "lower_mark_eV": -8.1, "upper_mark_eV": -7.3}}, "states_at_the_fermi_level_per_eV_per_atom": 0.27, "mean_states_per_eV_per_atom_in_ranges_from_the_fermi_level": {"−1.5 to 0 eV": 0.31, "−0.3 to 0 eV": 0.28, "0 to 0.3 eV": 0.26, "0 to 1.5 eV": 0.22}, "shares_at_the_fermi_level_percent": {"Pt 5d": 17, "Zn 3d": 1, "the rest": 82}, "states_at_the_fermi_level_per_eV_per_atom_of_its_element": {"Pt 5d": 0.18, "Zn 3d": 0.006}}, "ground_state": {"method": "r²SCAN", "program": "our DFT code", "energy_above_hull_meV_per_atom": 57, "magnetic_order": "none"}, "notes_on_the_results": {"notes": ["Within 1.5 eV of the Fermi level the density of states, per eV and atom and averaged over about 0.1 eV, is highest (0.34) at −1.15 eV. Within 1.5 eV of the Fermi level it is lowest (0.16) at the upper end of that range.", "The rest of the states lies in shells that aren't named, such as most elements' outer s, or in no orbital, as between the atoms. At the Fermi level it is so large that the named shells are a poor description. Most metals' empty p shells aren't projected on, so their neighbours' counts and shares take in part of that weight.", "The remaining notes are on the crystal's structure and ground state.", "Another structure of this formula, one from OQMD in space group I4/mmm, lies 53 meV per atom below the crystal."]}, "run_times": {"this_property": ["Our DFT code, r²SCAN single point with density of states (4 atoms, 10×10×10 k-mesh, 18×18×18 k-mesh for the density of states): 7 s on 4 vCPUs (AMD EPYC)."]}}